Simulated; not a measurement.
{"formula": "NiSc2NpO8", "space_group": "C2/m", "property": "Mössbauer parameters", "of": {"nucleus": "237Np"}, "method": {"name": "r²SCAN", "program": "dft", "known_error": "In our tests its isomer shifts missed 6 measured ones by 6 mm/s on average, of a range of 92."}, "notes": ["The parameters are for atoms at rest. They are calculated with harder PAW data than usual. Velocities are for the γ ray of 59.54 keV. They are calculated without the U, on the structure and in the magnetic order that r²SCAN+U gave. The coupling is eQVzz, for the ground level's tabulated quadrupole moment Q of +3886 mb (Stone, IAEA, INDC(NDS)-0833, 2021).", "The isomer shift is against NpAl₂, from the density at the nucleus by a straight line that is fitted to the measured shifts of 6 sites. So few sites, of which only one is in a metal, make the known error itself unsure. The one of Np(VI) was missed by 16 mm/s when it was left out of the fit. We haven't compared this nucleus's calculated couplings with measured ones.", "Spin–orbit coupling is left out, which can move the gradients at and beside Np. In our tests it moved some heavy elements' by next to nothing, and Bi's in Bi₂Se₃ by over half.", "The gradients are those of the magnetic state, whose order, uneven filling of the orbitals or slight distortion can give a site a gradient or an asymmetry that the structure's symmetry forbids.", "The remaining notes are on the crystal's structure and ground state.", "In our tests on oxides, the gap in r²SCAN with a U missed measured ones by 0.5 eV on average, and was about as often too wide as too narrow.", "r²SCAN+U can choose the wrong magnetic order, or give one to a crystal that really has none."], "caution": "The crystal's structure or ground state is in some doubt; see the notes after the results.", "values": {"sites": {"Np": {"isomer_shift_mm_per_s": -82, "quadrupole_coupling_mm_per_s": null}}}, "structure": {"cell": {"a": 6.943, "b": 6.531, "c": 6.406, "beta": 94.85}, "sites": [["Ni", "2a", 0, 0, 0], ["Sc", "4i", 0.4751, 0, 0.2286], ["Np", "2c", 0, 0, 0.5], ["O", "4g", 0, 0.2909, 0], ["O", "4h", 0, 0.3036, 0.5], ["O", "4i", 0.1776, 0, 0.2373], ["O", "4i", 0.1984, 0, 0.7219]], "relaxed_in": "r²SCAN+U (U = 2.4 eV on Ni and 1 eV on Np)", "starting_structure": "a calculated one from the Alexandria database"}, "ground_state": {"method": "r²SCAN+U", "program": "dft", "energy_above_hull_meV_per_atom": 144, "magnetic_order": "ferromagnetic", "kind_of_order_is_decided_in_this_method": false}, "notes_on_the_results": {"notes": ["At Np the calculation gives a quadrupole coupling eQVzz of +149.72 mm/s, from Vzz = +76.5 at 20° to its shortest bond (to O) and η = 0.28, with Vzz in 10²¹ V/m².", "No quadrupole coupling is given as a value, since the f shell may be partly filled, and this calculation can't be relied on for which of its orbitals are filled.", "No hyperfine field is given, since at Np it usually comes mostly from the 5f electrons' orbital moment, which needs spin–orbit coupling.", "The remaining notes are on the crystal's structure and ground state.", "The magnetic order is undecided, since the lowest states are too close to rank with confidence.", "The gap depends on the order: in r²SCAN+U and on the same k-points, another state, with opposed spins and no net moment, has a gap that is 0.14 eV wider.", "The electrons with a U may settle in several states, and this is the lowest that a search found in this cell."]}, "run_times": {"this_property": ["r²SCAN single point (12 atoms, 64 k-points, spin-polarised): 41 s on 4 vCPUs (Intel Xeon).", "r²SCAN single point (12 atoms, 256 k-points, spin-polarised): 33 s on 16 vCPUs (Intel Xeon).", "r²SCAN single point with electric field gradients (12 atoms, 256 k-points, spin-polarised, 800 eV cutoff): 49 s on 16 vCPUs (Intel Xeon).", "Together these used 25 vCPU-minutes."]}}